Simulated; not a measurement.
{"formula": "BaCl2·H2O", "space_group": "Pnma", "property": "infrared spectrum", "method": {"name": "r²SCAN, from the harmonic vibrations at Γ and the Born charges", "program": "dft", "known_error": "In our tests of r²SCAN on 200 measured infrared and Raman lines of 41 crystals, half of the frequencies were within 1.6% and nine in ten within 7%, soft ones worst, but no intensity was compared with a measurement."}, "notes": ["By symmetry, the optical modes are 12Ag + 6B1g + 12B2g + 6B3g, seen in Raman spectra alone; 11B1u + 5B2u + 11B3u, seen in infrared spectra alone; and 6Au, seen in neither.", "Only a few kinds of bond are examined in naming a mode's motion, so it may also stretch others.", "The lines are at their harmonic, transverse frequencies. Stability away from Γ wasn't calculated. Intensities are areas, averaged over directions and for a mole of the formula as it's written. A relative one has the largest as 100, and is null where symmetry forbids the line. Brackets give the direction of the field that is absorbed. Only the main shares of the kinetic energy are given.", "Harmonic stretches of bonds to H lie several per cent above the real ones.", "The remaining notes are on the crystal's structure and ground state.", "The gap in r²SCAN is typically 20 to 30% too narrow, by our tests."], "structure": {"cell": {"a": 11, "b": 4.515, "c": 9.124}, "sites": [["Ba", "4c", 0.1916, 0.25, 0.1013], ["O", "4c", 0.1535, 0.25, 0.5912], ["H", "4c", 0.0824, 0.25, 0.6551], ["H", "4c", 0.1185, 0.25, 0.494], ["Cl", "4c", 0.3783, 0.25, 0.8297], ["Cl", "4c", 0.3967, 0.25, 0.377]], "relaxed_in": "r²SCAN", "starting_structure": "a calculated one from the Materials Project"}, "values": {"infrared_active_lines": 27, "strongest_line_cm-1": 3565, "its_intensity_km_per_mol": 752, "total_intensity_km_per_mol": 2538, "highest_polar_longitudinal_frequency_cm-1": 3749, "lines": [{"frequency_cm-1": 33, "symmetry": "Ag", "relative_intensity": null, "raman_active": true, "kinetic_energy": "Ba 68%, Cl 23%"}, {"frequency_cm-1": 35, "symmetry": "Au", "relative_intensity": null, "raman_active": false, "kinetic_energy": "Ba 69%, Cl 22%"}, {"frequency_cm-1": 42, "symmetry": "B3g", "relative_intensity": null, "raman_active": true, "kinetic_energy": "Ba 70%, Cl 22%"}, {"frequency_cm-1": 46, "symmetry": "B1g", "relative_intensity": null, "raman_active": true, "kinetic_energy": "Ba 72%, Cl 20%"}, {"frequency_cm-1": 54, "symmetry": "B1u (∥ c)", "relative_intensity": 0, "raman_active": false, "kinetic_energy": "Ba 83%"}, {"frequency_cm-1": 65, "symmetry": "B3u (∥ a)", "relative_intensity": 2, "raman_active": false, "kinetic_energy": "Ba 66%, Cl 28%"}, {"frequency_cm-1": 70, "symmetry": "B2g", "relative_intensity": null, "raman_active": true, "kinetic_energy": "Ba 81%"}, {"frequency_cm-1": 70, "symmetry": "Ag", "relative_intensity": null, "raman_active": true, "kinetic_energy": "Ba 85%"}, {"frequency_cm-1": 91, "symmetry": "B2g", "relative_intensity": null, "raman_active": true, "kinetic_energy": "Ba 76%, Cl 20%"}, {"frequency_cm-1": 100, "symmetry": "B1g", "relative_intensity": null, "raman_active": true, "kinetic_energy": "Cl 86%"}, {"frequency_cm-1": 104, "symmetry": "Au", "relative_intensity": null, "raman_active": false, "kinetic_energy": "Cl 92%"}, {"frequency_cm-1": 104, "symmetry": "B2u (∥ b)", "relative_intensity": 20, "raman_active": false, "kinetic_energy": "Cl 76%"}, {"frequency_cm-1": 106, "symmetry": "B3g", "relative_intensity": null, "raman_active": true, "kinetic_energy": "Cl 87%"}, {"frequency_cm-1": 107, "symmetry": "B1u (∥ c)", "relative_intensity": 3, "raman_active": false, "kinetic_energy": "Cl 90%"}, {"frequency_cm-1": 109, "symmetry": "Ag", "relative_intensity": null, "raman_active": true, "kinetic_energy": "Cl 91%"}, {"frequency_cm-1": 118, "symmetry": "B3u (∥ a)", "relative_intensity": 1, "raman_active": false, "kinetic_energy": "Cl 86%"}, {"frequency_cm-1": 119, "symmetry": "Au", "relative_intensity": null, "raman_active": false, "kinetic_energy": "Cl 80%"}, {"frequency_cm-1": 121, "symmetry": "B3u (∥ a)", "relative_intensity": 14, "raman_active": false, "kinetic_energy": "Cl 73%, Ba 26%"}, {"frequency_cm-1": 122, "symmetry": "B2u (∥ b)", "relative_intensity": 6, "raman_active": false, "kinetic_energy": "Cl 87%"}, {"frequency_cm-1": 122, "symmetry": "B2g", "relative_intensity": null, "raman_active": true, "kinetic_energy": "Cl 68%, O 20%"}, {"frequency_cm-1": 128, "symmetry": "B3g", "relative_intensity": null, "raman_active": true, "kinetic_energy": "Cl 87%"}, {"frequency_cm-1": 129, "symmetry": "Ag", "relative_intensity": null, "raman_active": true, "kinetic_energy": "Cl 83%"}, {"frequency_cm-1": 131, "symmetry": "B1g", "relative_intensity": null, "raman_active": true, "kinetic_energy": "Cl 89%"}, {"frequency_cm-1": 132, "symmetry": "B1u (∥ c)", "relative_intensity": 9, "raman_active": false, "kinetic_energy": "Cl 39%, Ba 36%, O 20%"}, {"frequency_cm-1": 133, "symmetry": "B2g", "relative_intensity": null, "raman_active": true, "kinetic_energy": "Cl 87%"}, {"frequency_cm-1": 135, "symmetry": "Ag", "relative_intensity": null, "raman_active": true, "kinetic_energy": "Cl 56%, Ba 24%, O 17%"}, {"frequency_cm-1": 139, "symmetry": "B1u (∥ c)", "relative_intensity": 0, "raman_active": false, "kinetic_energy": "Cl 84%"}, {"frequency_cm-1": 144, "symmetry": "B3u (∥ a)", "relative_intensity": 1, "raman_active": false, "kinetic_energy": "Cl 45%, O 28%, Ba 19%"}, {"frequency_cm-1": 152, "symmetry": "Ag", "relative_intensity": null, "raman_active": true, "kinetic_energy": "Cl 81%"}, {"frequency_cm-1": 154, "symmetry": "B2g", "relative_intensity": null, "raman_active": true, "kinetic_energy": "Cl 86%"}, {"frequency_cm-1": 160, "symmetry": "B3u (∥ a)", "relative_intensity": 0, "raman_active": false, "kinetic_energy": "Cl 55%, O 27%"}, {"frequency_cm-1": 167, "symmetry": "B1u (∥ c)", "relative_intensity": 2, "raman_active": false, "kinetic_energy": "Cl 84%"}, {"frequency_cm-1": 172, "symmetry": "B2g", "relative_intensity": null, "raman_active": true, "kinetic_energy": "Cl 42%, O 41%"}, {"frequency_cm-1": 178, "symmetry": "B2g", "relative_intensity": null, "raman_active": true, "kinetic_energy": "Cl 73%, O 19%"}, {"frequency_cm-1": 180, "symmetry": "Ag", "relative_intensity": null, "raman_active": true, "kinetic_energy": "O 44%, Cl 37%, H 18%", "motion": "shifts H₂O groups"}, {"frequency_cm-1": 183, "symmetry": "B2u (∥ b)", "relative_intensity": 1, "raman_active": false, "kinetic_energy": "O 73%", "motion": "shifts H₂O groups"}, {"frequency_cm-1": 184, "symmetry": "Au", "relative_intensity": null, "raman_active": false, "kinetic_energy": "O 70%", "motion": "shifts H₂O groups"}, {"frequency_cm-1": 188, "symmetry": "B1u (∥ c)", "relative_intensity": 6, "raman_active": false, "kinetic_energy": "Cl 49%, O 37%"}, {"frequency_cm-1": 188, "symmetry": "B3g", "relative_intensity": null, "raman_active": true, "kinetic_energy": "O 78%", "motion": "shifts H₂O groups"}, {"frequency_cm-1": 189, "symmetry": "B1g", "relative_intensity": null, "raman_active": true, "kinetic_energy": "O 75%", "motion": "shifts H₂O groups"}, {"frequency_cm-1": 190, "symmetry": "B3u (∥ a)", "relative_intensity": 0, "raman_active": false, "kinetic_energy": "Cl 70%, O 21%"}, {"frequency_cm-1": 254, "symmetry": "B2g", "relative_intensity": null, "raman_active": true, "kinetic_energy": "O 70%", "motion": "shifts H₂O groups"}, {"frequency_cm-1": 256, "symmetry": "Ag", "relative_intensity": null, "raman_active": true, "kinetic_energy": "O 70%, Cl 19%", "motion": "shifts H₂O groups"}, {"frequency_cm-1": 257, "symmetry": "B1u (∥ c)", "relative_intensity": 0, "raman_active": false, "kinetic_energy": "O 74%", "motion": "shifts H₂O groups"}, {"frequency_cm-1": 258, "symmetry": "B3u (∥ a)", "relative_intensity": 0, "raman_active": false, "kinetic_energy": "O 78%", "motion": "shifts H₂O groups"}, {"frequency_cm-1": 359, "symmetry": "Ag", "relative_intensity": null, "raman_active": true, "kinetic_energy": "H 81%, O 17%", "motion": "turns H₂O groups"}, {"frequency_cm-1": 359, "symmetry": "Au", "relative_intensity": null, "raman_active": false, "kinetic_energy": "H 85%", "motion": "turns H₂O groups"}, {"frequency_cm-1": 360, "symmetry": "B2u (∥ b)", "relative_intensity": 31, "raman_active": false, "kinetic_energy": "H 84%", "motion": "turns H₂O groups"}, {"frequency_cm-1": 365, "symmetry": "B1u (∥ c)", "relative_intensity": 16, "raman_active": false, "kinetic_energy": "H 81%, O 18%", "motion": "turns H₂O groups"}, {"frequency_cm-1": 372, "symmetry": "B3u (∥ a)", "relative_intensity": 0, "raman_active": false, "kinetic_energy": "H 81%, O 15%", "motion": "turns H₂O groups"}, {"frequency_cm-1": 377, "symmetry": "B1g", "relative_intensity": null, "raman_active": true, "kinetic_energy": "H 91%", "motion": "turns H₂O groups"}, {"frequency_cm-1": 377, "symmetry": "B3g", "relative_intensity": null, "raman_active": true, "kinetic_energy": "H 90%", "motion": "turns H₂O groups"}, {"frequency_cm-1": 405, "symmetry": "B2g", "relative_intensity": null, "raman_active": true, "kinetic_energy": "H 82%", "motion": "turns H₂O groups"}, {"frequency_cm-1": 599, "symmetry": "B2u (∥ b)", "relative_intensity": 35, "raman_active": false, "kinetic_energy": "H 93%", "motion": "turns H₂O groups"}, {"frequency_cm-1": 599, "symmetry": "Au", "relative_intensity": null, "raman_active": false, "kinetic_energy": "H 93%", "motion": "turns H₂O groups"}, {"frequency_cm-1": 613, "symmetry": "B1g", "relative_intensity": null, "raman_active": true, "kinetic_energy": "H 93%", "motion": "turns H₂O groups"}, {"frequency_cm-1": 613, "symmetry": "B3g", "relative_intensity": null, "raman_active": true, "kinetic_energy": "H 93%", "motion": "turns H₂O groups"}, {"frequency_cm-1": 1621, "symmetry": "B3u (∥ a)", "relative_intensity": 43, "raman_active": false, "kinetic_energy": "H 93%", "motion": "bends H₂O groups"}, {"frequency_cm-1": 1628, "symmetry": "B2g", "relative_intensity": null, "raman_active": true, "kinetic_energy": "H 93%", "motion": "bends H₂O groups"}, {"frequency_cm-1": 1629, "symmetry": "Ag", "relative_intensity": null, "raman_active": true, "kinetic_energy": "H 93%", "motion": "bends H₂O groups"}, {"frequency_cm-1": 1633, "symmetry": "B1u (∥ c)", "relative_intensity": 0, "raman_active": false, "kinetic_energy": "H 93%", "motion": "bends H₂O groups"}, {"frequency_cm-1": 3560, "symmetry": "Ag", "relative_intensity": null, "raman_active": true, "kinetic_energy": "H 95%", "motion": "stretches O–H"}, {"frequency_cm-1": 3564, "symmetry": "B2g", "relative_intensity": null, "raman_active": true, "kinetic_energy": "H 95%", "motion": "stretches O–H"}, {"frequency_cm-1": 3565, "symmetry": "B3u (∥ a)", "relative_intensity": 100, "raman_active": false, "kinetic_energy": "H 95%", "motion": "stretches O–H"}, {"frequency_cm-1": 3575, "symmetry": "B1u (∥ c)", "relative_intensity": 12, "raman_active": false, "kinetic_energy": "H 95%", "motion": "stretches O–H"}, {"frequency_cm-1": 3737, "symmetry": "Ag", "relative_intensity": null, "raman_active": true, "kinetic_energy": "H 94%", "motion": "stretches O–H"}, {"frequency_cm-1": 3737, "symmetry": "B2g", "relative_intensity": null, "raman_active": true, "kinetic_energy": "H 94%", "motion": "stretches O–H"}, {"frequency_cm-1": 3743, "symmetry": "B1u (∥ c)", "relative_intensity": 34, "raman_active": false, "kinetic_energy": "H 94%", "motion": "stretches O–H"}, {"frequency_cm-1": 3744, "symmetry": "B3u (∥ a)", "relative_intensity": 1, "raman_active": false, "kinetic_energy": "H 94%", "motion": "stretches O–H"}]}, "ground_state": {"method": "r²SCAN", "program": "dft", "energy_above_hull_meV_per_atom": 1, "magnetic_order": "none"}, "notes_on_the_results": {"notes": ["The Born charges, as means over directions and each element's atoms, are 2.57 for Ba, −1.10 for O, 0.52 for H and −1.26 for Cl. A line's dipole needn't follow from the mean Born charges, since their principal values run from 0.29 to 0.99 for H."]}, "run_times": {"this_property": ["r²SCAN DFPT Γ-point phonons, permittivity and Born charges with their ground state (24 atoms, 24 k-points, further k-points of its own for the field's response): 49 s on 16 vCPUs (AMD EPYC)."]}}